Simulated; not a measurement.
{"formula": "Y4NiCu3", "space_group": "Pmm2", "property": "optical response and colour of a metal", "method": {"name": "r²SCAN", "program": "dft", "known_error": "In our tests on 21 metals, its reflectance near 633 nm missed the measured one by 4 percentage points in the median, but by 19 to 28 in copper, TiN and AuAl₂, and in an earlier test by 38 in VN."}, "notes": ["The spectrum is that of independent particles, without local fields or spin–orbit coupling. The free electrons' damping isn't calculated, but taken as 0.1 eV. The transitions between bands are smeared by 0.1 eV, and their lifetimes, which would smooth peaks and dips, are left out.", "A reflectance is a flat surface's at normal incidence, and the colour is that of its mirror reflection in daylight. They and ε are means over polarisations. The film is free-standing and has that mean ε, and the sunlight is AM1.5G. The sphere is far smaller than the wavelength, and a value for a range is a mean over photon energy.", "r²SCAN puts the filled d bands of Cu too high, so any transitions from them begin too low, in a true metal by some tenths of an eV.", "The lowest plasmon is taken as the first energy at which ε₁ rises through zero with an ε₂ under 2, or under 5 if that zero is sharp. The strongest peak of energy loss can lie far higher. Over 8 eV ε₁ often grazes zero, so the plasmon can be many eV wide, and another zero could have counted. Its energy hasn't been tested against measurement.", "The remaining notes are on the crystal's structure and ground state.", "The crystal lies 9 meV per atom above another structure of this formula, one built by analogy with a form of Nd₄NiCu₃, in space group Pm."], "values": {"unscreened_plasma_energy_of_free_electrons_eV": 3.64, "least_unscreened_plasma_energy_over_polarisations_eV": 2.72, "polarisation_of_plasmon_and_onset": "along b", "lowest_plasmon_eV": 12.44, "interband_onset_eV": null, "reflectance_percent": {"450 nm": 48, "550 nm": 58, "633 nm": 59, "650 nm": 59}, "permittivity_at_633_nm": {"ε1": -6.8, "ε2": 15}, "interband_ε2": {"0.5 eV": 65, "0.75 eV": 55, "1 eV": 38, "1.25 eV": 29, "1.5 eV": 23, "2 eV": 15, "3 eV": 7.7, "5 eV": 5.3}, "plasmonic_quality_−ε1/ε2_at_633_nm": 0.45, "colour_CIELAB": {"L*": 80, "a*": -2, "b*": 9, "C*": 9}, "sunlight_absorbed_by_an_opaque_piece_percent": 38, "daylight_through_a_10_nm_film_percent": 33, "width_of_hyperbolic_range_eV": 0.0, "absorption_of_a_small_sphere_in_water_um2_per_um3": {"400 to 700 nm": 25, "700 to 1350 nm": 5.9}, "mean_interband_ε2_from_800_to_2500_nm": 41}, "structure": {"cell": {"a": 3.746, "b": 4.422, "c": 10.206}, "sites": [["Y", "1a", 0, 0, 0], ["Y", "1b", 0, 0.5, 0.2859], ["Y", "1c", 0.5, 0, 0.5131], ["Y", "1d", 0.5, 0.5, 0.7826], ["Ni", "1a", 0, 0, 0.717], ["Cu", "1b", 0, 0.5, 0.5757], ["Cu", "1c", 0.5, 0, 0.2145], ["Cu", "1d", 0.5, 0.5, 0.0747]], "relaxed_in": "r²SCAN", "starting_structure": "a calculated one from the Alexandria database"}, "ground_state": {"method": "r²SCAN", "program": "dft", "energy_above_hull_meV_per_atom": 9, "magnetic_order": "none"}, "notes_on_the_results": {"notes": ["The free electrons' plasma energy is 3.64 eV (4.0 along a, 4.0 along b and 2.7 along c). The plasmon is given for light polarised along b, where the crystal conducts best. That polarisation's ε₁ first rises through zero at 2.60 eV, but with an ε₂ of 7.4 that is too damped to count as a plasmon. The lowest zero that is sharp, or has little loss, is the plasmon at 12.44 eV.", "For light polarised along b, the ε₂ of the transitions between bands is already over 1 at 0.3 eV, the lowest energy that is looked at, so no onset is given. A clear window, in which it stays under 1 just above the plasmon, is looked for only where the plasmon lies under 5 eV.", "At 633 nm, by axis, ε is −9.1 + 15i along a, −2.1 + 11i along b and −9.2 + 19i along c. Depending on the polarisation, it reflects 64% along a, 48% along b and 64% along c, a contrast of 15 points by the unrounded values.", "The absorption of a small sphere of it in water has no strong, clear peak between 0.5 and 5 eV, but rises to 92 μm² per μm³ by 5 eV. The sphere's plasmon needs ε₁ near −3.5 and a small ε₂.", "From 2.60 eV to 4.06 eV, ε₁ is negative for one polarisation and positive for another, and that is the widest of several such stretches. But to count as hyperbolic it has to be larger in size than ε₂ in both, and no such range is 0.05 eV wide. Within that stretch it comes nearest at 3.56 eV, where ε is −0.42 + 6.9i along a, 2.1 + 8.6i along b and −2.5 + 8.2i along c."]}, "run_times": {"this_property": ["r²SCAN single point with independent-particle optics (8 atoms, 336 k-points, 168-point k-mesh for the optics, 136 bands, k·p interpolation between the k-points): 2.1 min on 4 vCPUs (Intel Xeon)."]}}